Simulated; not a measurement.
{"formula": "C8H4CuN4NiS4", "space_group": "P4_2/mmc", "property": "optical response and colour of a metal", "method": {"name": "r²SCAN+rVV10", "program": "dft", "known_error": "In our tests on 21 metals, its reflectance near 633 nm missed the measured one by 4 percentage points in the median, but by 19 to 28 in copper, TiN and AuAl₂, and in an earlier test by 38 in VN."}, "notes": ["The spectrum is that of independent particles, without local fields or spin–orbit coupling. The free electrons' damping isn't calculated, but taken as 0.1 eV. The transitions between bands are smeared by 0.1 eV, and their lifetimes, which would smooth peaks and dips, are left out.", "A reflectance is a flat surface's at normal incidence, and the colour is that of its mirror reflection in daylight. They and ε are means over polarisations. The film is free-standing and has that mean ε, and the sunlight is AM1.5G. The sphere is far smaller than the wavelength, and a value for a range is a mean over photon energy. The dip is the lowest clear local minimum from 390 to 750 nm, and its place is only rough.", "These are the figures of the magnetic order that is given, and can change much with that order. The plasma energy and colour can be far off if the moments are false.", "The lowest plasmon is taken as the first energy at which ε₁ rises through zero with an ε₂ under 2, or under 5 if that zero is sharp. The strongest peak of energy loss can lie far higher.", "The remaining notes are on the crystal's structure and ground state.", "Without a U, r²SCAN+rVV10 can turn an insulating salt or complex with moments into a metal.", "r²SCAN+rVV10 can give a metal moments that are too large, or that the real one lacks, and can choose the wrong order."], "caution": "The crystal's structure or ground state is in some doubt; see the notes after the results.", "values": {"unscreened_plasma_energy_of_free_electrons_eV": 0.33, "polarisation_of_plasmon_and_onset": "along c", "lowest_plasmon_eV": 4.13, "interband_onset_eV": 1.09, "width_of_clear_window_above_plasmon_eV": 0.17, "reflectance_percent": {"450 nm": 17, "550 nm": 10, "633 nm": 13, "650 nm": 15}, "permittivity_at_633_nm": {"ε1": 2.9, "ε2": 1.2}, "dip_in_reflectance": {"wavelength_nm": 590, "reflectance_percent": 8}, "interband_ε2": {"0.5 eV": 0.37, "0.75 eV": 0.17, "1 eV": 0.1, "1.25 eV": 2.4, "1.5 eV": 5.5, "2 eV": 1.1, "3 eV": 2.2, "5 eV": 2.0}, "colour_CIELAB": {"L*": 39, "a*": 6, "b*": -15, "C*": 16}, "sunlight_absorbed_by_an_opaque_piece_percent": 83, "daylight_through_a_10_nm_film_percent": 93, "width_of_hyperbolic_range_eV": 0.23, "absorption_of_a_small_sphere_in_water_um2_per_um3": {"400 to 700 nm": 4.5, "700 to 1350 nm": 2.7}, "mean_interband_ε2_from_800_to_2500_nm": 1.6}, "structure": {"cell": {"a": 6.797, "c": 16.152}, "sites": [["Cu", "2e", 0, 0, 0.25], ["Ni", "2c", 0, 0.5, 0], ["C", "8o", 0, 0.399, 0.3285], ["C", "8o", 0, 0.395, 0.1853], ["N", "8o", 0, 0.2961, 0.2569], ["H", "8o", 0, 0.3154, 0.3853], ["S", "8o", 0, 0.273, 0.0927]], "relaxed_in": "r²SCAN+rVV10", "starting_structure": "a measured one from the Crystallography Open Database"}, "ground_state": {"method": "r²SCAN+rVV10", "program": "dft", "energy_above_hull_meV_per_atom": 255, "magnetic_order": "ferromagnetic", "kind_of_order_is_decided_in_this_method": false}, "notes_on_the_results": {"notes": ["The free electrons' plasma energy is 0.33 eV (0.3 across c and 0.4 along c). The plasmon is given for light polarised along c, where the crystal conducts best. That polarisation's ε₁ first rises through zero at 1.88 eV, but with an ε₂ of 2.6 that is too damped to count as a plasmon. With such a loss a zero counts only if its width is under a fifth of its energy, and this one's width is 0.45 eV. The lowest zero that is sharp, or has little loss, is the plasmon at 4.13 eV. By axis, the lowest plasmons are: none under 8 eV (a zero at 0.10 eV is too damped) across c and 4.13 eV (a zero at 1.88 eV is too damped) along c.", "Up to 8 eV, the mean ε₂ of the transitions between bands has 5 peaks, of which the lowest in energy and the most prominent are 5.7 at 1.5 eV, 7.3 at 3.6 eV, 4.0 at 4.6 eV and 2.0 at 5.9 eV. For light polarised along c, the ε₂ of the transitions between bands first reaches 1 at 1.09 eV. It stays under 1 from the plasmon up to 4.30 eV, which is a clear window of 0.17 eV.", "Between 0.5 and 5 eV, a small sphere of it in water absorbs with its most prominent peak at 3.95 eV, where its cross-section for each volume is 86 μm² per μm³ and ε is −3.1 + 1.7i for the polarisation that absorbs most. The sphere's plasmon needs ε₁ near −3.5 and a small ε₂.", "From 3.82 eV to 4.05 eV the crystal is hyperbolic: ε₁ is negative for one polarisation and positive for another, and in both larger in size than ε₂. The loss matters least at 3.96 eV, where ε is 4.4 + 2.7i across c and −2.8 + 1.6i along c. Its lower end is set by the negative ε₁, and just beyond it ε is −5.2 + 5.3i along c. Its upper end is set by the negative ε₁, and just beyond it ε is −0.98 + 1.0i along c.", "The remaining notes are on the crystal's structure and ground state.", "The magnetic order is undecided, since the lowest states are too close to rank with confidence.", "The ground state's Fermi level lies about 0.3 eV below a gap of about 0.7 eV, with 2 holes between them for every 44 atoms."]}, "run_times": {"this_property": ["r²SCAN+rVV10 single point with independent-particle optics (44 atoms, 150 k-points, 230 empty bands, spin-polarised): 1.9 h on 16 vCPUs (AMD EPYC)."]}}